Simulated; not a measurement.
{"material": "amorphous SiO₂/largely crystalline HfO₂ with an oxide layer of 50% La and 50% Mo", "family": "dipole layers between amorphous silica and largely crystalline hafnia", "design": {"dopant": "La", "codopant": "Mo", "share": 50}, "added_cations_1e14_per_cm2": {"La": 3.63, "Mo": 3.63}, "method": "Learned potentials made this structure. NEP89 quenched the two films, and PET-MAD relaxed them, and then, with every mass set to 25 u, melted the middle of the stack at 5000 K, held it at 3200 K for 4.5 ps, cooled it to 1400 K in 9 ps and then to 100 K, and relaxed it. r²SCAN at 500 eV (PAW, Γ point, dipole correction) then relaxed it for up to 12 steps, towards 0.12 eV/Å. Atoms tagged 0 stayed where the potentials put them, and those tagged 2 moved as one body. The undoped stacks' and crystalline oxides' values were calculated beforehand in the DFT code, with the same PAW files. A threshold shift is the vacuum step of a blank, which is the same stack with a layer of HfO₂, less this stack's.", "check_against_measurements": "This method missed its check: for six elements, differences between mean shifts were 0.32 V off, where 0.25 was allowed and predicting no change gives 0.44. That supports a large change's direction, and not its size. The other quantities are unchecked. No measured shift was compared for Mo.", "limits": "There is no silicon channel, gate metal or fixed charge, and the layer was put at the interface by hand. The potentials have no explicit long-range electrostatics. PET-MAD's energies favour large dipoles more than r²SCAN's do, so it probably exaggerates differences between layers. The slab's free faces can set its gap. The melt's height is fixed by an assumed volume for each oxide, which the added thickness mostly repeats.", "note": "This is one small glass. Its step scatters from glass to glass by 0.6 to 1.2 V, depending on the layer, so only the mean of many is a prediction. A state's shares are as the DFT code divides it among the atoms, and another division would give other shares.", "zero_of_the_shifts": "The blank only adds HfO₂ to HfO₂, which should shift nothing, yet its vacuum step lies 0.26 ± 0.05 V from that of the stack with no layer, for an unknown cause. So the zero of these shifts is unsure by about that much, and those from the blank were mostly more negative than the measured ones.", "threshold_shift_of_all_cells_V": {"mean": -0.446, "standard_error": 0.066, "cells": 127, "mean_from_the_stack_with_no_layer": -0.179}, "r2SCAN": {"vacuum_step_hafnia_less_silica_eV": -2.516, "slab_gap_eV": 2.191, "highest_filled_state_shares": {"O": 0.94, "Si": 0.03, "Hf": 0.0, "La": 0.02, "Mo": 0.01}, "lowest_empty_state_shares": {"O": 0.37, "Si": 0.0, "Hf": 0.02, "La": 0.03, "Mo": 0.58}, "threshold_shift_V": 0.872, "largest_force_left_eV_per_angstrom": 0.116, "dopants": {"La": {"effective_coordination_number": 5.87, "oxygen_bond_angstrom": 2.451, "share_of_its_oxygens_on_Si": 0.38, "share_of_its_oxygens_on_Hf": 0.33}, "Mo": {"effective_coordination_number": 3.85, "oxygen_bond_angstrom": 1.773, "share_of_its_oxygens_on_Si": 0.0, "share_of_its_oxygens_on_Hf": 0.4}}, "Si_O_Si_bridges": 45, "oxygens_on_one_Si": 6, "O_O_bonds": 0}, "structure_from_the_learned_potentials": {"cell_angstrom": [10.5, 10.5, 30.0], "elements": "O Si Si O O Si Si O O Si O O Si O O O O O Si O O O O O O O O O Si O O Si O O O Si Si O O O Si O O O Si O O Si O O Si Si Si O Si O O O O Si O O Si Si Si O Si Si O O O O O O Hf O Hf Hf O O O O Hf Hf O Hf O O O O O O Hf Hf O O Hf Hf O O Hf O O Hf Hf O O O O Hf Hf O O Hf O O Hf O O O O O Hf O O Hf O Hf O Hf O O O O Hf O O O Hf O O O O Hf La O O O O O O La O La O O O O O Mo O O La O O O O Mo Mo Mo", "tags": "01110100000101101000111101010101000000001111011110100011100101011101100111221122212122111222121122112212222111121121112212121211122222121122112111111111111111111111111111", "positions_angstrom": [[0.079, 10.281, 7.585], [6.479, 1.157, 12.818], [7.01, 5.77, 10.702], [1.012, 3.432, 9.734], [1.404, 2.57, 7.381], [6.803, 3.396, 8.99], [5.028, 10.358, 6.949], [2.867, 2.865, 5.271], [10.083, 4.404, 7.604], [9.795, 4.608, 5.993], [2.537, 8.238, 8.353], [8.166, 2.941, 9.689], [1.362, 2.436, 5.759], [9.058, 8.938, 11.687], [4.34, 0.469, 10.742], [9.0, 10.304, 5.426], [7.934, 7.02, 10.264], [5.268, 10.115, 8.528], [1.043, 3.939, 8.181], [8.203, 4.44, 5.642], [8.669, 9.159, 9.066], [5.644, 6.378, 11.364], [1.546, 1.923, 12.222], [0.705, 8.802, 10.169], [4.459, 1.349, 6.645], [0.894, 9.744, 12.691], [0.972, 0.906, 5.369], [4.222, 8.351, 10.34], [0.024, 10.211, 5.947], [1.411, 4.587, 11.96], [4.045, 9.175, 6.416], [4.655, 2.122, 10.809], [6.815, 3.069, 7.425], [0.403, 8.743, 5.426], [2.076, 5.134, 7.786], [9.358, 0.05, 8.637], [3.682, 5.298, 8.008], [0.218, 3.483, 5.232], [10.279, 6.094, 5.543], [7.656, 1.917, 5.306], [4.221, 6.762, 10.74], [0.467, 7.133, 12.258], [7.709, 4.859, 11.787], [3.321, 3.001, 10.75], [0.621, 7.326, 6.166], [3.932, 5.669, 9.564], [5.341, 2.3, 12.279], [5.127, 9.664, 10.064], [6.572, 9.255, 10.638], [2.228, 7.192, 5.955], [0.186, 8.673, 11.739], [4.264, 2.882, 6.117], [7.805, 0.562, 6.171], [8.265, 0.832, 7.716], [8.684, 1.926, 10.811], [5.59, 2.506, 9.582], [6.626, 4.966, 9.325], [6.435, 10.212, 6.167], [4.238, 3.925, 7.374], [1.513, 6.131, 11.52], [4.31, 6.599, 7.254], [1.233, 6.347, 9.922], [3.308, 7.849, 6.964], [1.74, 3.159, 11.2], [1.144, 7.716, 9.037], [9.672, 0.901, 9.979], [7.058, 3.302, 5.854], [8.037, 8.61, 10.443], [3.03, 6.642, 11.826], [5.545, 3.432, 5.237], [0.199, 7.421, 7.751], [7.48, 1.036, 11.484], [9.934, 3.132, 14.896], [8.444, 4.004, 17.356], [4.112, 3.776, 23.242], [0.23, 3.779, 24.716], [5.706, 9.22, 20.65], [8.424, 4.082, 19.353], [5.528, 5.531, 22.759], [2.998, 5.526, 22.954], [2.672, 0.275, 24.764], [4.412, 9.119, 19.179], [6.776, 2.026, 24.342], [10.07, 3.016, 16.839], [8.249, 5.527, 22.954], [6.777, 9.025, 24.342], [5.962, 8.359, 15.81], [7.33, 5.869, 19.844], [7.198, 8.604, 19.55], [7.921, 7.275, 24.766], [5.481, 3.779, 24.714], [5.525, 2.029, 22.757], [2.821, 3.971, 18.639], [1.527, 9.024, 24.344], [4.359, 5.461, 19.037], [9.625, 3.804, 21.105], [1.527, 5.525, 24.344], [4.113, 7.277, 23.243], [1.203, 0.976, 18.582], [9.81, 8.977, 19.039], [1.526, 2.026, 24.342], [0.231, 0.279, 24.715], [1.637, 0.327, 20.946], [9.364, 3.776, 23.242], [9.363, 7.278, 23.242], [0.23, 7.281, 24.718], [0.276, 2.03, 22.758], [6.661, 0.545, 20.337], [9.584, 0.28, 21.034], [8.69, 7.307, 19.238], [5.549, 5.346, 20.594], [2.999, 9.025, 22.954], [1.382, 3.55, 17.344], [0.665, 5.494, 20.622], [7.922, 0.275, 24.765], [1.631, 0.84, 15.139], [0.53, 9.019, 20.66], [4.338, 3.799, 21.186], [2.671, 7.273, 24.767], [2.998, 2.028, 22.953], [7.898, 6.51, 14.521], [8.248, 9.027, 22.954], [2.988, 0.138, 19.431], [2.673, 3.776, 24.768], [8.366, 7.46, 17.163], [9.362, 0.277, 23.241], [4.273, 0.268, 21.141], [5.34, 2.054, 20.648], [3.283, 8.775, 14.642], [4.112, 0.277, 23.241], [5.48, 0.281, 24.715], [0.278, 5.531, 22.76], [8.249, 2.027, 22.952], [5.48, 7.28, 24.718], [3.178, 7.305, 19.366], [0.277, 9.03, 22.758], [9.94, 0.941, 16.657], [0.908, 9.092, 16.597], [6.777, 5.525, 24.344], [5.527, 9.03, 22.759], [4.638, 7.25, 20.993], [9.655, 7.309, 21.084], [7.923, 3.775, 24.766], [0.324, 1.92, 20.578], [10.087, 1.068, 13.618], [4.434, 1.471, 15.103], [1.601, 3.571, 20.285], [1.932, 8.925, 19.156], [9.421, 2.621, 12.052], [3.905, 2.039, 19.171], [4.341, 6.172, 14.867], [3.256, 0.222, 13.191], [7.436, 1.817, 13.945], [8.298, 0.214, 18.744], [9.466, 2.292, 19.023], [5.58, 10.385, 13.164], [1.758, 7.239, 20.955], [4.17, 3.391, 17.03], [6.12, 1.2, 17.381], [7.749, 7.892, 15.547], [3.445, 7.436, 17.222], [9.826, 5.575, 19.118], [8.115, 4.051, 13.748], [8.621, 9.234, 14.933], [6.63, 3.457, 20.047], [1.904, 5.748, 18.969], [3.213, 0.338, 17.238], [1.192, 0.23, 16.77], [4.532, 1.668, 16.808], [4.201, 7.666, 15.639]]}, "structure_after_r2SCAN": {"cell_angstrom": [10.5, 10.5, 30.0], "elements": "O Si Si O O Si Si O O Si O O Si O O O O O Si O O O O O O O O O Si O O Si O O O Si Si O O O Si O O O Si O O Si O O Si Si Si O Si O O O O Si O O Si Si Si O Si Si O O O O O O Hf O Hf Hf O O O O Hf Hf O Hf O O O O O O Hf Hf O O Hf Hf O O Hf O O Hf Hf O O O O Hf Hf O O Hf O O Hf O O O O O Hf O O Hf O Hf O Hf O O O O Hf O O O Hf O O O O Hf La O O O O O O La O La O O O O O Mo O O La O O O O Mo Mo Mo", "tags": "01110100000101101000111101010101000000001111011110100011100101011101100111221122212122111222121122112212222111121121112212121211122222121122112111111111111111111111111111", "positions_angstrom": [[0.079, 10.281, 7.585], [6.535, 1.203, 12.797], [7.027, 5.79, 10.683], [1.021, 3.44, 9.733], [1.404, 2.57, 7.381], [6.846, 3.433, 8.976], [5.028, 10.358, 6.949], [2.867, 2.865, 5.271], [10.083, 4.404, 7.604], [9.795, 4.608, 5.993], [2.537, 8.238, 8.353], [8.226, 2.985, 9.65], [1.362, 2.436, 5.759], [9.091, 8.971, 11.701], [4.388, 0.499, 10.731], [9.0, 10.304, 5.426], [7.987, 7.032, 10.312], [5.268, 10.115, 8.528], [1.043, 3.939, 8.181], [8.203, 4.44, 5.642], [8.681, 9.161, 9.077], [5.668, 6.413, 11.333], [1.598, 1.926, 12.185], [0.712, 8.798, 10.162], [4.459, 1.349, 6.645], [0.95, 9.736, 12.676], [0.972, 0.906, 5.369], [4.238, 8.376, 10.336], [0.024, 10.211, 5.947], [1.466, 4.598, 11.954], [4.045, 9.175, 6.416], [4.69, 2.153, 10.797], [6.815, 3.069, 7.425], [0.403, 8.743, 5.426], [2.076, 5.134, 7.786], [9.358, 0.05, 8.637], [3.682, 5.298, 8.008], [0.218, 3.483, 5.232], [10.279, 6.094, 5.543], [7.656, 1.917, 5.306], [4.238, 6.784, 10.72], [0.487, 7.134, 12.252], [7.666, 4.831, 11.762], [3.358, 3.029, 10.728], [0.621, 7.326, 6.166], [3.942, 5.676, 9.563], [5.35, 2.305, 12.282], [5.154, 9.678, 10.059], [6.597, 9.275, 10.649], [2.228, 7.192, 5.955], [0.216, 8.673, 11.731], [4.264, 2.882, 6.117], [7.805, 0.562, 6.171], [8.265, 0.832, 7.716], [8.724, 1.967, 10.774], [5.649, 2.551, 9.604], [6.666, 5.008, 9.289], [6.435, 10.212, 6.167], [4.238, 3.925, 7.374], [1.543, 6.142, 11.51], [4.31, 6.599, 7.254], [1.252, 6.348, 9.918], [3.308, 7.849, 6.964], [1.777, 3.177, 11.178], [1.149, 7.713, 9.029], [9.692, 0.914, 9.966], [7.058, 3.302, 5.854], [8.061, 8.627, 10.462], [3.054, 6.665, 11.814], [5.545, 3.432, 5.237], [0.199, 7.421, 7.751], [7.509, 1.094, 11.448], [10.078, 3.148, 14.816], [8.599, 4.089, 17.212], [4.256, 3.849, 23.096], [0.374, 3.852, 24.571], [5.844, 9.292, 20.504], [8.557, 4.161, 19.203], [5.672, 5.604, 22.614], [3.142, 5.598, 22.808], [2.816, 0.347, 24.619], [4.563, 9.202, 19.036], [6.92, 2.098, 24.197], [10.225, 3.078, 16.737], [8.393, 5.599, 22.809], [6.921, 9.097, 24.197], [6.12, 8.302, 15.62], [7.475, 5.938, 19.689], [7.348, 8.669, 19.432], [8.065, 7.347, 24.62], [5.625, 3.852, 24.569], [5.669, 2.102, 22.611], [2.978, 4.046, 18.506], [1.671, 9.096, 24.198], [4.514, 5.542, 18.903], [9.756, 3.884, 20.956], [1.67, 5.598, 24.199], [4.257, 7.349, 23.098], [1.324, 1.053, 18.486], [9.955, 9.04, 18.901], [1.67, 2.098, 24.197], [0.375, 0.351, 24.57], [1.787, 0.398, 20.829], [9.508, 3.849, 23.097], [9.507, 7.35, 23.097], [0.374, 7.353, 24.573], [0.42, 2.102, 22.613], [6.797, 0.613, 20.215], [9.728, 0.356, 20.889], [8.831, 7.377, 19.086], [5.696, 5.418, 20.445], [3.143, 9.098, 22.809], [1.544, 3.607, 17.234], [0.8, 5.56, 20.471], [8.066, 0.347, 24.619], [1.767, 0.91, 15.042], [0.666, 9.095, 20.52], [4.479, 3.874, 21.041], [2.815, 7.345, 24.621], [3.142, 2.1, 22.808], [8.184, 6.595, 14.363], [8.392, 9.099, 22.809], [3.126, 0.207, 19.308], [2.816, 3.848, 24.622], [8.529, 7.58, 17.009], [9.506, 0.349, 23.096], [4.413, 0.344, 21.004], [5.483, 2.131, 20.505], [3.408, 8.786, 14.523], [4.256, 0.349, 23.096], [5.624, 0.353, 24.569], [0.422, 5.603, 22.614], [8.393, 2.1, 22.807], [5.624, 7.352, 24.572], [3.318, 7.374, 19.227], [0.421, 9.102, 22.613], [10.075, 0.992, 16.546], [1.062, 9.153, 16.475], [6.921, 5.598, 24.198], [5.671, 9.102, 22.614], [4.78, 7.324, 20.857], [9.787, 7.379, 20.939], [8.066, 3.848, 24.621], [0.477, 1.99, 20.421], [10.15, 1.05, 13.552], [4.581, 1.545, 15.025], [1.745, 3.642, 20.16], [2.079, 8.998, 19.031], [9.474, 2.654, 12.014], [4.048, 2.102, 19.037], [4.371, 6.162, 14.75], [3.348, 0.281, 13.134], [7.499, 1.863, 13.915], [8.43, 0.28, 18.615], [9.604, 2.366, 18.88], [5.671, 10.406, 13.146], [1.895, 7.307, 20.816], [4.352, 3.488, 16.933], [6.265, 1.268, 17.302], [7.934, 7.97, 15.379], [3.614, 7.494, 17.108], [9.97, 5.648, 18.962], [8.246, 4.09, 13.706], [8.757, 9.358, 14.787], [6.76, 3.538, 19.903], [2.052, 5.814, 18.836], [3.343, 0.436, 17.133], [1.324, 0.294, 16.659], [4.676, 1.752, 16.723], [4.33, 7.671, 15.498]]}, "run_times": ["melt and quench of 2 cells with the learned potential PET-MAD, 64 runs (170 atoms): 2,538 to 6,444 s each on 4 vCPUs (AMD EPYC, Intel Xeon).", "r²SCAN relaxation, 128 runs (170 atoms): 143 to 1,009 s each on 16 vCPUs (AMD EPYC, Intel Xeon).", "HSE06 single point, 4 runs (170 atoms): 505 to 1,265 s each on 16 vCPUs (AMD EPYC, Intel Xeon)."]}